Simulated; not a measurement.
{"formula": "La6AgZn3", "space_group": "P2_1/m", "property": "Bader charges", "method": {"name": "r²SCAN, with Bader's analysis of the density", "program": "our DFT code", "known_error": "In our tests on over 100 crystals, our DFT code's and VASP's mean charges of an element differed by 0.01 e in the median, and by about 0.3 e at most, in perchlorates, where our DFT code's match a calculation with all the electrons."}, "notes": ["Sites are numbered by element in the order of the structure's list, and are given only where an element's atoms differ by 0.05 e or more.", "A Bader charge is not an oxidation state: in a salt it's usually smaller, and in an alloy it also counts how the atoms share the space.", "Our own script averages the atoms' charges, and gives any maximum of the density on a bond between two like atoms of a non-metal or metalloid to those atoms.", "Electrons between the atoms, as in an electride, count as an atom's unless the density has a maximum there."], "structure": {"cell": {"a": 9.336, "b": 5.344, "c": 11.901, "beta": 108.71}, "sites": [["La", "2e", 0.027, 0.25, 0.4081], ["La", "2e", 0.2301, 0.25, 0.9942], ["La", "2e", 0.3784, 0.25, 0.3613], ["La", "2e", 0.4068, 0.25, 0.6271], ["La", "2e", 0.6654, 0.25, 0.1943], ["La", "2e", 0.8528, 0.25, 0.8267], ["Ag", "2e", 0.5479, 0.25, 0.9103], ["Zn", "2e", 0.1125, 0.25, 0.7126], ["Zn", "2e", 0.7359, 0.25, 0.5269], ["Zn", "2e", 0.9671, 0.25, 0.1258]], "relaxed_in": "r²SCAN", "starting_structure": "a calculated one from the Alexandria database"}, "values": {"mean_charges_e": {"La": 0.85, "Ag": -1.41, "Zn": -1.23}, "charges_of_unlike_sites_e": {"La1": 0.99, "La2": 1.09, "La3": 0.4, "La4": 0.63, "La5": 1.06, "La6": 0.95, "Zn1": -1.15, "Zn2": -1.27, "Zn3": -1.28}, "mean_basin_volumes_Å3": {"La": 27.6, "Ag": 32.4, "Zn": 27.8}}, "ground_state": {"method": "r²SCAN", "program": "our DFT code", "energy_above_hull_meV_per_atom": 39, "magnetic_order": "none"}, "run_times": {"this_property": ["Our DFT code, r²SCAN single point with Bader charges (20 atoms, 168 k-points): 73 s on 16 vCPUs (Intel Xeon)."]}}